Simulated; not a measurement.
{"formula": "La4AsPSe2", "space_group": "P2/m", "property": "plasma frequency and Fermi velocity", "method": {"name": "r²SCAN+rVV10", "program": "The DFT code and BoltzTraP2 26.3.1", "known_error": "In our tests on 28 metals, its plasma frequencies missed the measured ones by 13% in the median and were mostly too high, most of all in the magnets Fe and FeSn, at 1.7 and 2.6 times the measured."}, "notes": ["BoltzTraP2 interpolated the bands from 1808 irreducible k-points. The sums over the Fermi surface are at 300 K, without spin–orbit coupling. The plasma frequency is Drude's, unscreened. All electrons are taken to have one mean free path λ, which isn't calculated. Correlations that make electrons heavier are left out."], "values": {"plasma_frequency_eV": 3.9, "rms_fermi_velocity_1e5_m_per_s": 6.51, "resistivity_times_mean_free_path_1e-16_ohm_m2": 22.1, "lowest_plasma_frequency_eV": 3.77, "highest_plasma_frequency_eV": 4.07, "resistivity_times_mean_free_path_along_best_axis_1e-16_ohm_m2": 20.6, "resistivity_times_mean_free_path_along_worst_axis_1e-16_ohm_m2": 22.9}, "structure": {"cell": {"a": 7.449, "b": 4.302, "c": 7.491, "beta": 109.24}, "sites": [["La", "2m", 0.2585, 0, 0.7636], ["La", "2n", 0.2498, 0.5, 0.2391], ["As", "1a", 0, 0, 0], ["P", "1e", 0.5, 0.5, 0], ["Se", "1f", 0, 0.5, 0.5], ["Se", "1g", 0.5, 0, 0.5]], "relaxed_in": "r²SCAN+rVV10", "starting_structure": "a calculated one from the Alexandria database"}, "ground_state": {"method": "r²SCAN+rVV10", "program": "dft", "energy_above_hull_meV_per_atom": 0, "magnetic_order": "none"}, "notes_on_the_results": {"notes": ["The plasma frequency is 4.07 eV at 2° from a, 3.85 along b and 3.77 at 2° from the normal to the ab plane, with a root mean square of 3.90. On their own k-mesh, these sums have 0.39 states per eV and atom at the Fermi level.", "The resistivity times λ is 20.6 × 10⁻¹⁶ Ω m² at 5° from a and 22.9 across that direction, with a harmonic mean of 22.1."]}, "run_times": {"this_property": ["r²SCAN+rVV10 single point with band energies, 7 runs (8 atoms, 224 k-points): from 15 s (bands at 320 k-points) to 49 s (bands at 1,808 k-points) on 16 vCPUs (AMD EPYC), summing to 2.6 min.", "BoltzTraP2, band interpolation and Boltzmann transport, 4 runs (8 atoms, 4 bands): from 4 s (100 irreducible k-points) to 24 s (1,808 irreducible k-points) on 4 vCPUs (AMD EPYC), summing to 40 s.", "Together these used 44 vCPU-minutes."]}}